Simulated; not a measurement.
{"material": "amorphous SiO₂/largely crystalline HfO₂ with an oxide layer of 50% Hg and 50% Yb", "family": "dipole layers between amorphous silica and largely crystalline hafnia", "design": {"dopant": "Yb", "codopant": "Hg", "share": 50}, "added_cations_1e14_per_cm2": {"Hg": 3.63, "Yb": 3.63}, "method": "Learned potentials made this structure. NEP89 quenched the two films, and PET-MAD relaxed them, and then, with every mass set to 25 u, melted the middle of the stack at 5000 K, held it at 3200 K for 4.5 ps, cooled it to 1400 K in 9 ps and then to 100 K, and relaxed it. r²SCAN in VASP at 420 eV (PAW, Γ point, dipole correction) then relaxed it for up to 12 steps, towards 0.12 eV/Å. Atoms tagged 0 stayed where the potentials put them, and those tagged 2 moved as one body. A threshold shift is the vacuum step of a blank, which is the same stack with a layer of HfO₂, less this stack's. The learned potential is poor for open 4f shells, so it melted Lu in place of Yb, and only the DFT relaxation tells the two apart. There Yb is trivalent, with its 4f electrons held in the core, so their levels are left out of the gap. Our DFT code has no PAW file of Eu, Gd or Yb with 4f in the core, so VASP calculated these cells. The undoped ones are our DFT code's.", "check_against_measurements": "This method missed its check: for six elements, differences between mean shifts were 0.32 V off, where 0.25 was allowed and predicting no change gives 0.44. That supports a large change's direction, and not its size. The other quantities are unchecked. No measured shift was compared for Hg. No measured shift was compared for Yb.", "limits": "There is no silicon channel, gate metal or fixed charge, and the layer was put at the interface by hand. The potentials have no explicit long-range electrostatics. PET-MAD's energies favour large dipoles more than r²SCAN's do, so it probably exaggerates differences between layers. The slab's free faces can set its gap. The melt's height is fixed by an assumed volume for each oxide, which the added thickness mostly repeats.", "note": "This is one small glass. Its step scatters from glass to glass by 0.6 to 1.2 V, depending on the layer, so only the mean of many is a prediction. A state's shares are of its weight inside VASP's PAW spheres, and another division would give other shares.", "zero_of_the_shifts": "The blank only adds HfO₂ to HfO₂, which should shift nothing, yet its vacuum step lies 0.26 ± 0.05 V from that of the stack with no layer, for an unknown cause. So the zero of these shifts is unsure by about that much, and those from the blank were mostly more negative than the measured ones.", "left_out_of_the_mean_because": "the gap was under 0.2 eV", "r2SCAN": {"vacuum_step_hafnia_less_silica_eV": -1.196, "slab_gap_eV": 0.022, "highest_filled_state_shares": {"O": 0.9, "Si": 0.0, "Hf": 0.06, "Yb": 0.01, "Hg": 0.03}, "lowest_empty_state_shares": {"O": 0.89, "Si": 0.0, "Hf": 0.05, "Yb": 0.02, "Hg": 0.05}, "threshold_shift_V": -0.265, "largest_force_left_eV_per_angstrom": 0.254, "dopants": {"Hg": {"effective_coordination_number": 1.68, "oxygen_bond_angstrom": 2.112, "share_of_its_oxygens_on_Si": 0.67, "share_of_its_oxygens_on_Hf": 0.33}, "Yb": {"effective_coordination_number": 4.84, "oxygen_bond_angstrom": 2.161, "share_of_its_oxygens_on_Si": 0.48, "share_of_its_oxygens_on_Hf": 0.62}}, "Si_O_Si_bridges": 42, "oxygens_on_one_Si": 12, "O_O_bonds": 0}, "structure_from_the_learned_potentials": {"cell_angstrom": [10.5, 10.5, 29.0], "elements": "O Si O O O O O O O O O O O Si Si Si O O Si Si O O O O Si Si O Si Si O Si O Si O O O O Si O Si Si O O O Si O O O O O Si O O O O O O O Si O Si O Si O O Si Si Si Si O O O Hf O O Hf Hf O O O O O O O O O O O O Hf O O O Hf O Hf O O O O O O Hf O Hf O O Hf Hf Hf O O Hf O O O Hf Hf O O O O Hf O Hf Hf O Hf O Hf O Hf O O Hf Hf O O O Hf O O O Hf O O Yb Yb Yb O Hg Hg O Hg O Hg O O O O O Yb", "tags": "011001110001000011001101111100011001001110000010100101100001111000110011111211222221112122211112112122211122112122221122112121221122211222111212111111111111111111", "positions_angstrom": [[9.02, 7.674, 6.118], [8.576, 7.728, 12.324], [3.579, 5.454, 10.39], [6.569, 7.898, 8.727], [5.704, 0.952, 7.769], [9.383, 6.269, 12.643], [8.426, 7.987, 10.683], [2.489, 1.734, 9.816], [7.184, 9.766, 6.18], [5.627, 4.313, 5.551], [6.888, 3.154, 7.436], [1.317, 3.455, 11.554], [9.786, 10.264, 6.077], [10.114, 6.482, 6.456], [3.222, 9.884, 6.398], [6.782, 3.162, 5.808], [7.177, 7.18, 12.998], [2.552, 9.105, 17.739], [4.653, 4.762, 6.817], [9.652, 3.538, 6.092], [5.895, 6.265, 10.538], [9.427, 4.043, 13.64], [3.261, 10.345, 7.95], [5.698, 2.708, 9.831], [4.463, 6.549, 11.231], [2.245, 5.932, 9.591], [1.937, 9.702, 10.081], [9.283, 2.679, 14.612], [9.175, 4.836, 8.714], [6.327, 1.685, 5.317], [5.993, 0.391, 6.245], [6.89, 10.048, 10.157], [3.052, 9.249, 11.162], [0.166, 2.249, 5.95], [3.303, 5.57, 6.393], [1.129, 6.098, 10.824], [5.41, 5.811, 7.783], [2.508, 6.942, 6.81], [4.308, 10.296, 11.101], [5.418, 2.758, 11.438], [7.717, 8.81, 9.463], [2.224, 7.022, 8.402], [3.272, 8.268, 6.317], [9.987, 6.098, 8.047], [8.67, 9.215, 6.608], [1.891, 0.118, 5.776], [9.496, 8.868, 12.94], [4.352, 3.371, 7.654], [6.156, 1.349, 11.97], [10.084, 5.055, 5.645], [0.534, 0.724, 6.48], [9.662, 4.339, 10.178], [1.067, 7.062, 6.098], [1.74, 1.072, 12.327], [1.341, 10.061, 15.147], [8.748, 9.251, 8.23], [8.274, 3.358, 5.236], [9.363, 3.619, 7.675], [5.638, 2.512, 8.242], [3.848, 2.696, 11.799], [5.905, 10.285, 11.436], [6.122, 3.909, 12.254], [0.719, 4.499, 10.522], [4.597, 10.316, 5.677], [0.81, 0.624, 8.109], [6.348, 6.304, 8.983], [2.353, 2.182, 11.396], [9.857, 5.585, 14.07], [2.168, 0.381, 8.999], [7.698, 5.417, 8.978], [3.746, 7.886, 10.636], [1.581, 4.503, 9.104], [3.096, 9.934, 15.907], [0.289, 3.566, 20.214], [5.366, 3.116, 18.005], [2.061, 0.759, 23.331], [2.066, 9.749, 19.603], [8.444, 7.778, 17.678], [3.81, 7.158, 23.763], [3.81, 9.965, 23.704], [7.309, 9.967, 23.711], [7.312, 1.908, 23.762], [3.811, 4.716, 23.709], [7.354, 8.775, 20.132], [6.86, 0.789, 18.694], [0.147, 2.689, 15.541], [9.051, 4.762, 21.755], [10.344, 5.943, 19.275], [9.06, 7.484, 21.948], [9.06, 0.762, 23.334], [5.559, 10.01, 21.75], [9.194, 2.87, 18.252], [3.783, 3.831, 19.971], [5.652, 10.063, 19.66], [0.317, 8.7, 20.052], [2.061, 6.01, 23.336], [9.241, 1.351, 13.734], [1.915, 3.511, 18.024], [9.05, 10.011, 21.75], [2.292, 9.013, 12.569], [7.309, 4.718, 23.717], [5.56, 4.762, 21.754], [5.562, 0.761, 23.335], [3.993, 0.745, 19.627], [7.39, 2.342, 17.381], [2.766, 6.313, 18.713], [3.81, 1.906, 23.761], [0.312, 3.347, 22.236], [5.474, 8.063, 14.219], [3.496, 2.219, 18.397], [2.058, 4.758, 21.753], [7.688, 6.033, 19.818], [3.813, 8.596, 22.233], [2.062, 2.232, 21.944], [5.561, 7.483, 21.95], [2.058, 10.007, 21.748], [1.819, 4.825, 19.546], [8.98, 7.557, 19.579], [0.308, 9.966, 23.701], [0.312, 7.158, 23.761], [7.495, 4.58, 17.735], [8.749, 5.934, 15.2], [0.311, 8.595, 22.232], [5.463, 9.077, 17.953], [7.311, 3.352, 22.238], [9.011, 4.396, 19.562], [7.312, 7.16, 23.764], [3.812, 3.347, 22.235], [1.536, 0.974, 18.903], [7.316, 6.358, 16.702], [0.312, 1.907, 23.76], [9.059, 6.012, 23.339], [5.563, 2.234, 21.95], [3.265, 1.282, 16.65], [5.83, 4.647, 19.331], [5.562, 6.011, 23.339], [9.061, 2.235, 21.947], [0.31, 4.716, 23.707], [7.23, 3.439, 20.139], [4.014, 7.613, 17.91], [3.851, 8.668, 20.066], [2.061, 7.481, 21.946], [5.554, 6.226, 17.968], [7.31, 8.601, 22.236], [6.044, 5.79, 15.102], [6.836, 8.197, 15.641], [0.313, 10.461, 13.397], [7.391, 9.743, 17.057], [7.241, 5.11, 13.489], [7.904, 3.03, 15.403], [2.019, 3.632, 15.399], [4.206, 4.846, 15.337], [4.475, 6.664, 12.833], [6.415, 0.994, 14.163], [6.343, 0.948, 16.164], [1.766, 7.296, 13.437], [3.923, 7.728, 15.865], [4.486, 9.79, 14.489], [8.912, 0.698, 16.944], [6.257, 9.387, 12.689], [0.906, 5.78, 14.434], [0.166, 1.68, 17.479]]}, "structure_after_r2SCAN": {"cell_angstrom": [10.5, 10.5, 29.0], "elements": "O Si O O O O O O O O O O O Si Si Si O O Si Si O O O O Si Si O Si Si O Si O Si O O O O Si O Si Si O O O Si O O O O O Si O O O O O O O Si O Si O Si O O Si Si Si Si O O O Hf O O Hf Hf O O O O O O O O O O O O Hf O O O Hf O Hf O O O O O O Hf O Hf O O Hf Hf Hf O O Hf O O O Hf Hf O O O O Hf O Hf Hf O Hf O Hf O Hf O O Hf Hf O O O Hf O O O Hf O O Yb Yb Yb O Hg Hg O Hg O Hg O O O O O Yb", "tags": "011001110001000011001101111100011001001110000010100101100001111000110011111211222221112122211112112122211122112122221122112121221122211222111212111111111111111111", "positions_angstrom": [[9.02, 7.674, 6.118], [8.707, 7.688, 12.272], [3.618, 5.443, 10.339], [6.569, 7.898, 8.727], [5.704, 0.952, 7.769], [9.498, 6.22, 12.604], [8.504, 7.969, 10.65], [2.527, 1.726, 9.815], [7.184, 9.766, 6.18], [5.627, 4.313, 5.551], [6.888, 3.154, 7.436], [1.359, 3.442, 11.528], [9.786, 10.264, 6.077], [10.114, 6.482, 6.456], [3.222, 9.884, 6.398], [6.782, 3.162, 5.808], [7.301, 7.161, 12.948], [2.737, 9.001, 17.661], [4.653, 4.762, 6.817], [9.652, 3.538, 6.092], [5.922, 6.261, 10.546], [9.5, 3.974, 13.562], [3.261, 10.345, 7.95], [5.741, 2.688, 9.83], [4.48, 6.526, 11.215], [2.266, 5.913, 9.568], [1.925, 9.706, 10.092], [9.387, 2.608, 14.534], [9.175, 4.836, 8.714], [6.327, 1.685, 5.317], [5.993, 0.391, 6.245], [6.927, 10.024, 10.158], [3.054, 9.246, 11.153], [0.166, 2.249, 5.95], [3.303, 5.57, 6.393], [1.17, 6.072, 10.817], [5.41, 5.811, 7.783], [2.508, 6.942, 6.81], [4.308, 10.288, 11.036], [5.467, 2.733, 11.425], [7.743, 8.789, 9.452], [2.224, 7.022, 8.402], [3.272, 8.268, 6.317], [9.987, 6.098, 8.047], [8.67, 9.215, 6.608], [1.891, 0.118, 5.776], [9.609, 8.817, 12.931], [4.352, 3.371, 7.654], [6.154, 1.288, 11.966], [10.084, 5.055, 5.645], [0.534, 0.724, 6.48], [9.679, 4.331, 10.174], [1.067, 7.062, 6.098], [1.851, 1.086, 12.36], [1.434, 10.113, 15.202], [8.748, 9.251, 8.23], [8.274, 3.358, 5.236], [9.363, 3.619, 7.675], [5.638, 2.512, 8.242], [3.902, 2.722, 11.792], [5.895, 10.23, 11.392], [6.224, 3.839, 12.258], [0.74, 4.484, 10.5], [4.597, 10.316, 5.677], [0.81, 0.624, 8.109], [6.348, 6.304, 8.983], [2.414, 2.189, 11.386], [9.994, 5.501, 14.01], [2.168, 0.381, 8.999], [7.698, 5.417, 8.978], [3.738, 7.866, 10.664], [1.594, 4.488, 9.077], [3.207, 9.902, 15.898], [0.45, 3.506, 20.098], [5.552, 3.055, 17.942], [2.233, 0.674, 23.21], [2.257, 9.667, 19.516], [8.602, 7.708, 17.599], [3.982, 7.072, 23.642], [3.982, 9.879, 23.582], [7.481, 9.881, 23.59], [7.484, 1.823, 23.64], [3.983, 4.63, 23.588], [7.547, 8.717, 20.018], [6.995, 0.68, 18.578], [0.241, 2.682, 15.467], [9.222, 4.677, 21.634], [10.506, 5.874, 19.173], [9.231, 7.398, 21.826], [9.232, 0.676, 23.212], [5.731, 9.925, 21.629], [9.309, 2.743, 18.222], [3.946, 3.731, 19.87], [5.785, 9.945, 19.564], [0.489, 8.618, 19.94], [2.233, 5.924, 23.214], [9.352, 1.277, 13.663], [2.077, 3.396, 17.942], [9.221, 9.925, 21.628], [2.314, 9.015, 12.582], [7.48, 4.632, 23.596], [5.731, 4.676, 21.633], [5.734, 0.675, 23.214], [4.141, 0.631, 19.521], [7.515, 2.286, 17.343], [2.954, 6.213, 18.638], [3.982, 1.82, 23.64], [0.483, 3.261, 22.114], [5.63, 7.946, 14.154], [3.69, 2.154, 18.344], [2.23, 4.672, 21.632], [7.843, 5.987, 19.713], [3.984, 8.51, 22.111], [2.233, 2.146, 21.823], [5.733, 7.397, 21.829], [2.23, 9.921, 21.627], [1.991, 4.728, 19.45], [9.206, 7.48, 19.473], [0.48, 9.88, 23.58], [0.483, 7.072, 23.64], [7.718, 4.538, 17.689], [8.909, 5.851, 15.16], [0.483, 8.509, 22.11], [5.641, 8.971, 17.85], [7.482, 3.266, 22.117], [9.174, 4.326, 19.474], [7.484, 7.074, 23.643], [3.983, 3.261, 22.114], [1.704, 0.864, 18.8], [7.483, 6.288, 16.607], [0.484, 1.821, 23.639], [9.231, 5.926, 23.217], [5.735, 2.148, 21.828], [3.454, 1.228, 16.59], [5.986, 4.592, 19.28], [5.734, 5.925, 23.218], [9.233, 2.149, 21.826], [0.481, 4.63, 23.585], [7.388, 3.388, 20.03], [4.195, 7.504, 17.824], [4.041, 8.56, 19.947], [2.232, 7.395, 21.825], [5.733, 6.139, 17.896], [7.482, 8.515, 22.114], [6.213, 5.723, 15.009], [6.996, 8.108, 15.571], [0.464, 10.389, 13.386], [7.563, 9.634, 16.966], [7.399, 5.089, 13.362], [8.002, 2.929, 15.355], [2.216, 3.421, 15.175], [4.423, 4.642, 15.14], [4.53, 6.606, 12.823], [6.386, 1.051, 14.11], [6.453, 0.882, 16.109], [1.922, 7.23, 13.454], [4.101, 7.668, 15.769], [4.645, 9.693, 14.528], [9.033, 0.687, 16.831], [6.184, 9.286, 12.626], [1.045, 5.65, 14.369], [0.358, 1.676, 17.409]]}, "run_times": ["melt and quench of 2 cells with the learned potential PET-MAD, 64 runs (162 atoms): 2,066 to 5,110 s each on 4 vCPUs (AMD EPYC, Intel Xeon).", "r²SCAN relaxation in VASP, 114 runs (162 atoms): 1,235 to 19,064 s each on 16 vCPUs (AMD EPYC, Intel Xeon).", "HSE06 single point in VASP, 3 runs (162 atoms): 1,603 to 1,974 s each on 16 vCPUs (AMD EPYC)."]}